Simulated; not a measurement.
{"material": "NiGa on GaN(10-10)", "family": "contacts to nitride semiconductors", "design": {"semiconductor": "GaN", "face": "(10-10)", "contact": "NiGa"}, "name": "NiGa on GaN(10-10)", "semiconductor": "GaN", "semiconductor_face": "(10-10)", "contact": "NiGa", "contact_structure": "CsCl type", "contact_space_group": "Pm-3m", "spin": "none, so any magnetic order is left out", "terminating_element": null, "segregated_element": null, "method": "Periodic cells of alternating semiconductor and contact, each with two interfaces and its own orientation of the contact, which takes the strain. The learned potential PET-MAD chose each cell's endings and arrangement. Our DFT code then relaxed all but the semiconductor's middle in r²SCAN (PAW, 480 eV). A barrier joins r²SCAN's Fermi level to the bulk's HSE06 band edges through the electrostatic potential in that middle, with spin–orbit coupling in the valence edge. It and the interface energy are means of the cell's two interfaces. The interface energy is against the bulk semiconductor and the strained contact, whose strain energy is the learned potential's, at the chemical potentials given, which are in the middle of any range that is left free, and against the pure element for any added atoms. That with no reservoir has each cell at the potentials that favour it least, of those that the two crystals allow. A relaxation has settled once its forces are under 0.12 eV/Å and the next step promises under 0.03 eV, or once they are under 0.35 eV/Å and two steps have gained under 0.03 eV.", "check_against_measurements": {"summary": "This method failed its comparison with measurements on such contacts. Against published electron barriers of 13 contacts on GaN and AlN, it was 1.16 eV off (root mean square), though studies of n-type and p-type layers differ by more than that among themselves. Within one study, the difference between two contacts was 1.00 eV off, which is worse than the 0.42 eV of predicting none. AlGaN₂, BN, most compounds and interface energies are unchecked. That comparison came before the search was made to favour stoichiometric faces, and a rerun of most of its cases was still worse than predicting none. The calculated gaps of GaN and AlN are 3.15 and 5.61 eV, against a measured 3.43 (Liu et al., MRS Proceedings) and 6.02 (Physical Review B 82, 075208, 2010). So these values are this method's, and aren't known to be a real contact's.", "properties": {}}, "notes": ["with one cell, the barrier is that of the arrangement found, and another search could give a different one", "every interface is clean and at 0 K; the search lets the outer 3 to 4 Å of each crystal mix, which for a reactive metal can take up most or all of the contact, as that may be only 11 Å thick", "the search is short and can miss the lowest arrangement, and the barriers have no image lowering or band bending", "the k-mesh is shifted to leave out the zone's centre, so states at a band's very edge aren't sampled; a negative barrier means that the Fermi level lies in the band, and its size is rough", "VASP supplied the band edges' small steps from the k-mesh to the true extrema, and the spin–orbit shift", "in choosing the cells, any more or less N than a stoichiometric face has was priced at whichever end of the semiconductor's range of chemical potentials favours it least"], "electron_barrier_eV": 1.06, "hole_barrier_eV": 2.1, "hse06_band_gap_eV": 3.15, "interface_energy_J_per_m2": 1.44, "interface_energy_with_no_reservoir_J_per_m2": 1.44, "values_are": "means over the cells", "cells_without_a_result": 0, "barrier_standard_error_eV": 0.27, "barrier_standard_error_is": "from the 0.27 eV by which such a contact's cells usually scatter", "chemical_potentials_against_the_elements_eV": {"Ga": -0.36, "N": -0.95, "Ni": -0.36}, "cells": [{"contact_face": "(100)", "contact_strains_percent": [6.4, -6.1], "area_angstrom2": 33.1, "formula": "Ga50N32Ni18", "electron_barrier_eV": 1.06, "hole_barrier_eV": 2.1, "interface_energy_J_per_m2": 1.44, "k_mesh": [6, 6, 1], "largest_force_eV_per_angstrom": 0.096, "relaxation_settled": true, "thickest_mixed_layer_angstrom": 0.0, "contact_atoms": 36, "contact_atoms_over_3.6_angstrom_from_the_semiconductors": 26, "structure_from_the_learned_potential": {"lattice_angstrom": [[3.188, 5.194, 0.0], [-3.188, 5.194, 0.0], [-1.581, 0.034, 35.749]], "species": ["Ga", "Ga", "Ga", "Ga", "Ni", "Ni", "Ni", "Ni", "Ga", "Ni", "Ga", "Ga", "Ga", "Ga", "N", "N", "N", "Ga", "N", "Ga", "Ga", "Ga", "N", "N", "N", "N", "Ga", "Ga", "Ga", "N", "Ga", "N", "Ga", "N", "Ga", "N", "Ga", "N", "Ga", "N", "Ga", "N", "Ga", "N", "Ga", "N", "Ga", "N", "Ga", "N", "Ga", "N", "Ga", "N", "Ga", "N", "Ga", "N", "Ga", "N", "Ga", "Ga", "N", "N", "N", "N", "Ga", "Ga", "Ga", "N", "Ga", "N", "N", "N", "Ga", "Ga", "Ga", "Ga", "Ni", "Ga", "Ni", "Ni", "Ni", "Ni", "Ga", "Ga", "Ga", "Ga", "Ni", "Ni", "Ni", "Ni", "Ga", "Ga", "Ga", "Ga", "Ni", "Ni", "Ni", "Ni"], "cartesian_positions_angstrom": [[0.278, 0.696, -15.039], [1.156, 7.137, -15.048], [1.884, 3.348, -14.99], [-0.438, 4.76, -14.8], [0.615, 9.104, -13.71], [-0.084, 2.62, -13.661], [-0.511, 6.899, -13.362], [1.637, 5.639, -12.846], [-2.5, 5.922, -12.363], [-0.51, 4.698, -12.345], [1.628, 3.36, -12.055], [1.415, 7.775, -11.905], [1.568, 5.25, -10.173], [-1.568, 5.15, -10.096], [1.608, 3.283, -10.088], [-1.608, 3.186, -10.067], [0.005, 0.634, -9.22], [0.026, 2.585, -9.203], [-0.005, 5.836, -9.183], [-0.032, 7.786, -9.16], [-0.006, 10.384, -7.351], [0.005, 5.181, -7.338], [0.003, 3.226, -7.366], [-0.005, 8.432, -7.342], [-1.596, 5.829, -6.445], [1.595, 5.834, -6.441], [1.596, 7.791, -6.434], [-1.597, 7.786, -6.425], [1.595, 5.195, -4.592], [1.593, 3.239, -4.6], [-1.595, 5.193, -4.594], [-1.594, 3.237, -4.604], [0.0, 2.599, -3.682], [0.0, 0.642, -3.682], [0.0, 7.792, -3.682], [0.0, 5.836, -3.682], [0.0, 0.002, -1.841], [0.0, 8.433, -1.841], [0.0, 5.196, -1.841], [0.0, 3.239, -1.841], [1.594, 2.599, -0.92], [-1.594, 5.836, -0.92], [-1.594, 2.599, -0.92], [1.594, 5.836, -0.92], [-1.594, 5.196, 0.92], [-1.594, 3.239, 0.92], [1.594, 5.196, 0.92], [1.594, 3.239, 0.92], [0.0, 7.792, 1.841], [0.0, 5.836, 1.841], [0.0, 2.599, 1.841], [0.0, 0.642, 1.841], [0.0, 5.196, 3.682], [0.0, 3.239, 3.682], [0.0, 0.002, 3.682], [0.0, 8.433, 3.682], [-1.593, 2.6, 4.592], [1.593, 5.838, 4.599], [1.594, 2.598, 4.594], [-1.594, 5.836, 4.603], [1.592, 5.196, 6.425], [-1.592, 5.2, 6.434], [-1.592, 3.244, 6.44], [1.594, 3.239, 6.444], [-0.004, 0.65, 7.342], [0.004, 5.832, 7.365], [0.007, 7.787, 7.338], [-0.004, 2.603, 7.35], [-0.031, 10.396, 9.16], [-0.003, 8.446, 9.182], [0.028, 5.195, 9.203], [0.007, 3.244, 9.217], [-1.607, 5.795, 10.068], [1.61, 5.897, 10.089], [-1.567, 7.76, 10.094], [1.571, 7.864, 10.169], [-1.768, 5.194, 11.906], [1.64, 5.977, 12.056], [-0.502, 7.323, 12.34], [0.698, 3.354, 12.362], [-1.54, 3.061, 12.856], [-0.509, 9.518, 13.377], [-0.076, 5.245, 13.658], [0.62, 1.34, 13.703], [-0.429, 7.383, 14.796], [1.894, 5.98, 14.989], [0.295, 3.324, 15.035], [-2.019, 4.574, 15.046], [0.714, 1.406, 16.425], [2.325, 3.967, 16.452], [-0.035, 5.385, 16.381], [1.443, 7.822, 16.531], [-2.088, 4.646, 17.847], [-0.493, 7.244, 17.898], [0.319, 3.34, 17.833], [1.912, 5.935, 17.911], [0.731, 1.372, 19.288], [2.31, 4.004, 19.323], [-0.151, 5.226, 19.216], [1.562, 7.983, 19.367]]}, "structure_relaxed_in_r2scan": {"lattice_angstrom": [[3.188, 5.194, 0.0], [-3.188, 5.194, 0.0], [-1.57, 0.046, 35.74]], "species": ["Ga", "Ga", "Ga", "Ga", "Ni", "Ni", "Ni", "Ni", "Ga", "Ni", "Ga", "Ga", "Ga", "Ga", "N", "N", "N", "Ga", "N", "Ga", "Ga", "Ga", "N", "N", "N", "N", "Ga", "Ga", "Ga", "N", "Ga", "N", "Ga", "N", "Ga", "N", "Ga", "N", "Ga", "N", "Ga", "N", "Ga", "N", "Ga", "N", "Ga", "N", "Ga", "N", "Ga", "N", "Ga", "N", "Ga", "N", "Ga", "N", "Ga", "N", "Ga", "Ga", "N", "N", "N", "N", "Ga", "Ga", "Ga", "N", "Ga", "N", "N", "N", "Ga", "Ga", "Ga", "Ga", "Ni", "Ga", "Ni", "Ni", "Ni", "Ni", "Ga", "Ga", "Ga", "Ga", "Ni", "Ni", "Ni", "Ni", "Ga", "Ga", "Ga", "Ga", "Ni", "Ni", "Ni", "Ni"], "cartesian_positions_angstrom": [[0.245, 0.668, -15.049], [1.142, 7.092, -15.054], [1.888, 3.29, -14.973], [-0.444, 4.754, -14.814], [0.638, 9.092, -13.734], [-0.094, 2.608, -13.66], [-0.448, 6.905, -13.29], [1.661, 5.662, -12.78], [-2.459, 5.91, -12.395], [-0.491, 4.687, -12.37], [1.61, 3.363, -12.058], [1.439, 7.802, -11.885], [1.575, 5.274, -10.198], [-1.561, 5.169, -10.106], [1.603, 3.296, -10.086], [-1.613, 3.202, -10.043], [0.01, 0.647, -9.217], [0.026, 2.597, -9.199], [0.001, 5.852, -9.182], [-0.04, 7.799, -9.16], [-0.004, 10.39, -7.36], [0.008, 5.188, -7.347], [0.004, 3.235, -7.356], [-0.007, 8.438, -7.334], [-1.594, 5.833, -6.443], [1.597, 5.839, -6.438], [1.595, 7.794, -6.436], [-1.598, 7.789, -6.425], [1.595, 5.196, -4.595], [1.593, 3.241, -4.594], [-1.595, 5.194, -4.598], [-1.593, 3.239, -4.6], [0.0, 2.599, -3.682], [0.0, 0.642, -3.682], [0.0, 7.792, -3.682], [0.0, 5.836, -3.682], [0.0, 0.002, -1.841], [0.0, 8.433, -1.841], [0.0, 5.196, -1.841], [0.0, 3.239, -1.841], [1.594, 2.599, -0.92], [-1.594, 5.836, -0.92], [-1.594, 2.599, -0.92], [1.594, 5.836, -0.92], [-1.594, 5.196, 0.92], [-1.594, 3.239, 0.92], [1.594, 5.196, 0.92], [1.594, 3.239, 0.92], [0.0, 7.792, 1.841], [0.0, 5.836, 1.841], [0.0, 2.599, 1.841], [0.0, 0.642, 1.841], [0.0, 5.196, 3.682], [0.0, 3.239, 3.682], [0.0, 0.002, 3.682], [0.0, 8.433, 3.682], [-1.593, 2.601, 4.596], [1.593, 5.84, 4.593], [1.594, 2.599, 4.598], [-1.593, 5.839, 4.598], [1.591, 5.199, 6.425], [-1.593, 5.204, 6.436], [-1.591, 3.249, 6.437], [1.595, 3.243, 6.442], [-0.006, 0.656, 7.333], [0.004, 5.841, 7.355], [0.009, 7.794, 7.346], [-0.004, 2.608, 7.36], [-0.038, 10.41, 9.16], [0.002, 8.463, 9.179], [0.028, 5.208, 9.199], [0.011, 3.258, 9.216], [-1.611, 5.814, 10.042], [1.605, 5.91, 10.084], [-1.56, 7.781, 10.105], [1.575, 7.887, 10.196], [-1.741, 5.229, 11.888], [1.62, 5.984, 12.056], [-0.48, 7.317, 12.364], [0.74, 3.345, 12.392], [-1.515, 3.088, 12.785], [-0.438, 9.534, 13.299], [-0.08, 5.24, 13.658], [0.655, 1.337, 13.733], [-0.426, 7.388, 14.812], [1.905, 5.932, 14.97], [0.268, 3.306, 15.047], [-2.026, 4.536, 15.054], [0.694, 1.364, 16.416], [2.313, 3.957, 16.486], [-0.025, 5.378, 16.349], [1.421, 7.779, 16.52], [-2.096, 4.609, 17.844], [-0.501, 7.208, 17.895], [0.297, 3.319, 17.817], [1.889, 5.916, 17.921], [0.719, 1.36, 19.248], [2.292, 3.964, 19.323], [-0.173, 5.184, 19.218], [1.574, 7.978, 19.391]]}}], "run_times": ["structure search with the learned potential PET-MAD (100 atoms): 581 s on 16 vCPUs (AMD EPYC).", "r²SCAN relaxation in our DFT code (100 atoms): 178 s on 16 vCPUs (AMD EPYC).", "r²SCAN single point in our DFT code (100 atoms): 758 s on 16 vCPUs (AMD EPYC)."]}